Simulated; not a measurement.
{"property": "binding of a point defect to a dislocation", "host": "SiC", "host_structure": "4H", "dislocation": "basal 90° Shockley partial", "burgers_vector": "1/3⟨1-100⟩, 1.78 Å long", "line": "⟨11-20⟩", "glide_plane": "(0001)", "core": "Si core", "form": "glide set, with the double-period reconstruction", "defect": "interstitial B", "series": ["Interstitials at the basal 90° Shockley partial (Si core; double period) in 4H-SiC, by defect", "Interstitial B at the dislocations of 4H-SiC, by dislocation"], "definition": "The defect's energy in the perfect crystal less that at its best place found at the core, each over the same cell without it, so that a positive value means attraction. The defect is defined by the atoms added and removed, and may take any shape. The main value has the Fermi level at the middle of each method's own gap, and on each side the charge that HSE06 makes stable there, among those found. The cores' own bands keep their filling.", "cell": "A periodic cell of 896 atoms, 12.3 Å long along the line, has two straight dislocations of opposite sign, joined by a ribbon of single Shockley stacking fault. Each lies 19 Å from the nearest other, and the cell was strained to cancel its mean stress, except along the line. The two cores are chemically unlike. One dislocation takes the defect.", "method": "Plane-wave PAW DFT in our DFT code, at 0 K, with no vibrations or spin–orbit coupling. Every run has a cutoff of 330 eV (the middle of its fade, and below the program's default for many elements) and Gaussian smearing of 0.01 eV. r²SCAN relaxed the structures, at its own lattice. The values in HSE06 and a dielectric-dependent r²SCAN hybrid (15.1% exact exchange, which is 1/ε∞ in r²SCAN) are single points on those. Each supercell's energy follows our DFT code's search for lower electronic states, magnetic ones included. The reference is a perfect supercell of 896 atoms with the same length along the line. Forces are under 0.02 eV/Å, at the k-point (¼, ¼, ¼). Charged cells have Kumagai and Oba's correction, with r²SCAN's static permittivity (a mean of 10.0), and the two cells are aligned by the potential at the atoms farthest from the cores. A charge counts only where our own test finds its carriers bound to the defect, and not spread through the cell or along a core. A carrier that only a hybrid's own relaxation would trap is missed.", "search": "At the core the learned potential PET-MAD made 96 relaxations, from unlike hollows and other places and from random leaps. At each charge of the main search another learned potential relaxed 76 starts. In 440 more in all, the interstitial had changed places with a near atom. DFT relaxed 45 structures: the lowest of those, and at other charges its own lowest and some with a bond opened. The perfect crystal was searched likewise, with 29 in DFT.", "known_errors": "This kind of calculation missed its small check against measurements. In Si, r²SCAN binds neutral O 44% and neutral B 90% more strongly than measured, and neutral Au 53% more weakly, though measurements average over sites. A weaker check of sites, mostly against images of nitride alloys, passed with 9 of 10: in eight cases in GaN, AlN and diamond (four from one experiment) r²SCAN puts the solute on the observed side of the core, as its size alone would, and in GaN it picks the dislocation that gathers more Al, but not the one that gathers more Mg. Binding energies in other hosts, and the charge levels, are unchecked. In 15 repeats, a cell with 1.8 times the atoms changed r²SCAN's binding by 0.025 eV (3%) on average, and by up to 0.08 eV (20%) for a charged dopant in GaAs. In 5, a longer line changed it by 0.016 eV (1%) on average. In 29 random cases, two searches from different seeds, one twice as wide and neither with exchanges of atoms, gave main values within 0.05 eV in 25. For a vacancy and an interstitial in SiC they differed by 0.6 and 0.7 eV (19 and 66%). In 6 cases the energy at some charge differed by over 0.1 eV, so the other charges and the levels are less sure. On 67 bindings in 14 semiconductors, r²SCAN in VASP differed by 0.024 eV (2%) on average, and at most by 0.18 eV (43%), for Cu in InP. That leaves out five in which VASP ended in another spin state, and those in which it gave no value. In 58 tests of r²SCAN, PBEsol and RPBE on small cells, these settings gave forces within 0.5% of those at 600 eV with the default cores.", "doubts": ["Some of these results are doubtful; see the notes after them."], "charge": {"at_the_core": 1, "in_the_perfect_crystal": 1}, "binding_energy_eV": {"r²SCAN": 3.27, "HSE06": 3.12, "dielectric-dependent r²SCAN hybrid": 3.31}, "by_charge": {"+3": {"r²SCAN at the core": "1 C at 1.40 Å, 0.0 μB, but not stable while the clean core is neutral, so the core itself may hold these carriers", "r²SCAN in the perfect crystal": "4 C at 1.74–1.75 Å, 0.0 μB"}, "+2": {"r²SCAN in the perfect crystal": "3 C at 1.67 Å, 1.0 μB"}, "+1": {"r²SCAN at the core": "1 C at 1.49 Å, 0.0 μB", "r²SCAN in the perfect crystal": "3 C at 1.74 Å, 0.0 μB", "binding_eV": {"r²SCAN": 3.27, "HSE06": 3.12}}, "0": {"r²SCAN at the core": "1 C at 1.49 Å, 1.0 μB", "r²SCAN in the perfect crystal": "1 C + 1 Si at 1.39–1.87 Å, 1.0 μB", "binding_eV": {"r²SCAN": 4.33}}, "−1": {"r²SCAN at the core": "1 C at 1.49 Å, 0.0 μB", "r²SCAN in the perfect crystal": "1 C + 1 Si at 1.45–1.88 Å, 0.0 μB", "binding_eV": {"r²SCAN": 4.33, "HSE06": 4.33}}, "−2": {"r²SCAN at the core": "1 C + 2 Si at 1.54–1.90 Å, 1.0 μB", "r²SCAN in the perfect crystal": "not calculated"}, "−3": {"r²SCAN at the core": "1 C + 3 Si at 1.56–1.93 Å, 0.0 μB, but not stable while the clean core is neutral, so the core itself may hold these carriers", "r²SCAN in the perfect crystal": "leaves electrons in a band"}}, "charge_levels": {"about": "Transitions between the charges that count, in eV above the perfect crystal's valence edge, so with no shallow, hydrogen-like ones. HSE06 has only the charges that r²SCAN makes stable, or nearly so, in or near its gap, at the core or in the crystal. The core's are given only within the window in which the clean core stays neutral, as judged by the clean array's bands and by opening a bond to trap two carriers.", "r²SCAN": {"crystal's_gap": 2.61, "in_the_perfect_crystal": {"+3/+2": 0.56, "+2/+1": 1.12, "+1/−1": 2.16}, "window": [0.48, 2.4], "at_the_core": {"+1/0": 1.33, "0/−1": 1.92}, "binding_eV_with_the_Fermi_level_at_the_window's_ends": [2.54, 4.34]}, "HSE06": {"crystal's_gap": 3.14, "in_the_perfect_crystal": {"+3/+2": 1.02, "+2/+1": 1.48, "+1/−1": 2.61}, "window": [0.6, 2.91], "at_the_core": {"+1/0": 1.73, "0/−1": 2.28, "−1/−2": 2.86}, "binding_eV_with_the_Fermi_level_at_the_window's_ends": [1.81, 4.38]}}, "by_place": {"about": "r²SCAN's binding at each unlike place that it relaxed, with the charge +1 there and in the perfect crystal.", "columns": ["x from the core's middle (Å)", "y", "the clean site's volume (% over the crystal's)", "nearest atoms", "binding (eV)"], "rows": [[-0.6, 0.2, 7.9, "1 C at 1.49 Å", 3.27], [-0.6, 0.1, 7.9, "1 C at 1.48 Å", 3.07], [-0.4, 0.2, 7.9, "1 C at 1.49 Å", 2.98], [0.5, 0.2, 6.5, "1 C at 1.49 Å", 2.96], [1.3, -2.0, 6.1, "1 C + 1 Si at 1.38–1.88 Å", 2.47], [-1.5, 3.2, "2 C + 1 Si at 1.52–1.85 Å", 2.45]]}, "structures_in_r²SCAN": {"about": "Of the main states. Atoms are given in Å from the guest, with z along the line, and at the core y normal to (0001). The crystal's nearest neighbours are 1.89 Å apart. An interstitial's clean site is the six nearest atoms of the clean cell. A Löwdin charge depends on its basis, and suits only a comparison of the two places.", "clean_core": {"period_ang": 6.16, "in_6.16_ang_of_line": {"rings_of_3_4_5_or_7_atoms": {"5": 4, "7": 8}, "atoms_without_their_four_usual_neighbours": {"Si bonded to 3 C and 1 Si": 4}}, "shortest_and_longest_bonds_ang": {"Si–C": [1.83, 2.04], "Si–Si": [2.33, 2.33]}, "least_and_greatest_bond_angle_deg": [94, 134]}, "at_the_core": {"ang_from_the_core's_middle": 0.6, "side": "level with its middle", "clean_site's_Voronoi_volume_percent_over_the_crystal's": 7.9, "electron's_potential_energy_at_the_clean_site_over_the_far_atoms'_eV": 0.05, "host_atoms_that_moved_over_0.3_bonds": 4, "Lowdin_charge_e": -0.4, "moment_added_to_the_cell_muB": 0.0, "charge_correction_eV": 0.07, "atoms": ["B 0.00 0.00 0.00", "C 1.32 -0.35 0.60", "Si 0.16 0.55 -1.83", "Si -1.90 0.44 0.39", "Si 0.65 0.51 2.01", "Si 0.75 -2.23 0.38", "C 0.54 2.32 -1.30", "C -0.27 -2.63 -1.22", "C -2.70 -0.27 -1.14", "Si -0.27 2.92 0.29", "C 0.60 2.33 1.87", "Si 3.03 0.34 0.32", "C -2.01 2.30 0.34", "C -2.63 -0.29 1.92", "C 1.21 -0.28 -3.04", "Si -2.25 -2.12 -1.19", "C -0.36 -2.77 1.84", "Si -1.96 0.53 -2.66"]}, "in_the_perfect_crystal": {"nearest_atoms": "3 C at 1.74 Å", "host_atoms_that_moved_over_0.3_bonds": 0, "Lowdin_charge_e": -0.25, "moment_added_to_the_cell_muB": 0.0, "charge_correction_eV": 0.07, "atoms": ["B 0.00 0.00 0.00", "C 1.68 0.43 0.00", "C -0.84 0.44 1.46", "C -0.84 0.44 -1.46", "Si 0.94 1.15 -1.63", "Si 0.94 1.15 1.64", "Si -1.89 1.15 0.00", "Si -0.85 -1.50 -1.47", "Si -0.85 -1.50 1.47", "Si 1.70 -1.50 0.00", "C 0.91 -2.13 -1.58", "C 0.91 -2.13 1.58", "C -1.82 -2.13 0.00"]}}, "notes_on_the_results": {"doubts": ["With the guest taken out again, with or without one displaced atom put back on its site, the dislocation relaxed up to 0.04 eV below the clean cell in r²SCAN. In every method such a fall is taken off the binding of each state whose core has changed in that way, which for the main one is 0.04 eV in r²SCAN, 0.04 eV in HSE06 and 0.03 eV in the dielectric-dependent r²SCAN hybrid. A state that is only about halfway there is unsure by the whole fall, and a level includes any difference between its two charges' falls.", "Atoms over two bonds from the defect moved by up to 1.0 Å, so the core has shifted or been rebuilt, and the value holds for one defect in each 12 Å of line."]}, "run_times": ["r²SCAN relaxation of the host alone in the dipole's cell, with a search for lower electronic states, in our DFT code (896 atoms): 516 s on 32 vCPUs (AMD EPYC).", "a search of a defect's sites and shapes, with the learned potential PET-MAD, 2 runs (896 atoms): 539 to 753 s each on 16 vCPUs (AMD EPYC).", "r²SCAN relaxation of the defect in the dipole's cell, with a search for lower electronic states, in our DFT code, 45 runs (897 atoms): 35 to 240 s each on one H100.", "relaxations with a learned potential, and not DFT, 24 runs (897 atoms): 14 to 48 s each on one shared H100.", "r²SCAN relaxation of the host after the guest has left, in the dipole's cell, with a search for lower electronic states, in our DFT code, 11 runs (896 atoms): 34 to 53 s each on one H100.", "r²SCAN relaxation of the host after the guest has left, in the dipole's cell, with a search for lower electronic states, in our DFT code, 5 runs (896 atoms): 615 to 964 s each on 32 vCPUs (AMD EPYC, Intel Xeon).", "HSE06 single point of the defect in the dipole's cell, with a search for lower electronic states, in our DFT code, 7 runs (897 atoms): 61 to 68 s each on one H100.", "HSE06 single point of the host alone in the dipole's cell, with a search for lower electronic states, in our DFT code (896 atoms): 58 s on one H200.", "HSE06 single point of the host after the guest has left, in the dipole's cell, with a search for lower electronic states, in our DFT code, 2 runs (896 atoms): 63 s each on one H100.", "r²SCAN relaxation of carriers that the clean core traps, in the dipole's cell, with a search for lower electronic states, in our DFT code, 2 runs (896 atoms): 600 to 648 s each on 32 vCPUs (AMD EPYC).", "HSE06 single point of carriers that the clean core traps, in the dipole's cell, with a search for lower electronic states, in our DFT code (896 atoms): 62 s on one H200.", "dielectric-dependent r²SCAN hybrid single point of the defect in the dipole's cell, with a search for lower electronic states, in our DFT code (897 atoms): 84 s on one H100.", "dielectric-dependent r²SCAN hybrid single point of the host alone in the dipole's cell, with a search for lower electronic states, in our DFT code (896 atoms): 86 s on one H100.", "dielectric-dependent r²SCAN hybrid single point of the host after the guest has left, in the dipole's cell, with a search for lower electronic states, in our DFT code (896 atoms): 87 s on one H100.", "r²SCAN relaxation of the host alone in the perfect supercell, with a search for lower electronic states, in our DFT code (896 atoms): 455 s on 32 vCPUs (AMD EPYC).", "r²SCAN relaxation of the defect in the perfect supercell, with a search for lower electronic states, in our DFT code, 29 runs (897 atoms): 32 to 83 s each on one H100.", "HSE06 single point of the defect in the perfect supercell, with a search for lower electronic states, in our DFT code, 4 runs (897 atoms): 61 to 62 s each on one H100.", "HSE06 single point of the host alone in the perfect supercell, with a search for lower electronic states, in our DFT code (896 atoms): 61 s on one H200.", "dielectric-dependent r²SCAN hybrid single point of the defect in the perfect supercell, with a search for lower electronic states, in our DFT code (897 atoms): 85 s on one H100.", "dielectric-dependent r²SCAN hybrid single point of the host alone in the perfect supercell, with a search for lower electronic states, in our DFT code (896 atoms): 88 s on one H100."]}